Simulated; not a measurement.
{"formula": "Sc3MnGa3Ge2", "space_group": "P-62m", "property": "pair of antisites", "of": {"defect": "Ga and Ge on each other's sites", "charge": 0}, "method": {"name": "r²SCAN supercell, relaxed in a fixed cell", "program": "dft", "known_error": "It wasn't checked against measurement; in seven tests a larger cell changed it by up to 0.34 eV, and may change it by more where the two atoms aren't neighbours or leave their sites."}, "notes": ["Two nearby atoms of unlike elements, from among Ga, Ge, Mn and Sc, were exchanged in an antiferromagnetic supercell of 54 atoms that repeats every 10.4 Å, and all atoms were relaxed in the fixed cell.", "The remaining notes are on the crystal's structure and ground state.", "r²SCAN can give a metal moments that are too large, or that the real one lacks, and can choose the wrong order."], "values": {"energy_to_exchange_two_nearby_atoms_eV": 0.45}, "structure": {"cell": {"a": 6.74, "c": 3.964}, "sites": [["Sc", "3f", 0.4152, 0, 0], ["Mn", "1a", 0, 0, 0], ["Ga", "3g", 0.7586, 0, 0.5], ["Ge", "2d", "1/3", "2/3", 0.5]], "relaxed_in": "r²SCAN", "starting_structure": "a calculated one from the Alexandria database"}, "ground_state": {"method": "r²SCAN", "program": "dft", "energy_above_hull_meV_per_atom": 25, "magnetic_order": "antiferromagnetic"}, "notes_on_the_results": {"notes": ["The cheapest pair is Ga–Ge (2.61 Å), whose exchange takes 0.45 eV.", "The mean distance to the atoms that were nearest to each site goes from 2.66 to 2.68 Å with Ge on Ga's site and from 2.76 to 2.75 Å with Ga on Ge's site.", "A learned potential (PET-OMat) gave DFT its first guesses, and found no other low minimum by pushing the atoms around this pair, leaving aside any in which it goes back. Also relaxed: Ga–Mn (2.56 Å), 0.21 eV higher. Further pairs were relaxed only with that potential, which puts Mn–Sc (2.80 Å), Ge–Mn (4.37 Å), Ga–Sc (3.05 Å) and 2 more higher, though it can misrank them."]}, "run_times": {"this_property": ["The learned potential PET-OMat, relaxations of a supercell with an antisite pair (54 atoms, 7 defect positions): 31 s on 16 vCPUs (AMD EPYC).", "r²SCAN relaxation in a fixed cell, 3 runs (54 atoms, 3×3×3 k-mesh, spin-polarised): from 20 min (5 steps) to 33 min (4 steps) on 16 vCPUs, summing to 77 min.", "r²SCAN single point, 2 runs (spin-polarised): 9.1 min (54 atoms, 3×3×3 k-mesh) and 9.8 min (18 atoms, 525 k-points) on 16 vCPUs.", "r²SCAN single point (18 atoms, 81 k-points, spin-polarised): 59 s on 4 vCPUs (Intel Xeon).", "r²SCAN single point (54 atoms, 175 k-points, spin-polarised): 35 min on 32 vCPUs (Intel Xeon).", "Together these used 45 vCPU-hours.", "Its runs, timed or not, include those on the perfect crystal."]}}